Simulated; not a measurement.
{"formula": "BaCu(SeO4)2", "space_group": "P-1", "property": "effective masses", "method": {"name": "r²SCAN without spin–orbit coupling or phonons, as the bare bands' conductivity masses, averaged over each edge's carriers at 300 K", "program": "The DFT code and BoltzTraP2 26.3.1"}, "notes": ["A carrier's mass is the harmonic mean over directions.", "The distance to the next band is the least at one k-point, among the states within 0.1 eV of the edge.", "The moments are held in their order, which a real crystal may have lost at 300 K. Another order, even of nearly the same energy, can halve or double a heavy mass.", "Values are capped at 50 mₑ. A heavier mass is only rough, and the interpolation's noise can make it far too light.", "The remaining notes are on the crystal's structure and ground state.", "r²SCAN can choose the wrong magnetic order, or give one to a crystal that really has none."], "caution": "Some of these results are doubtful; see the notes after them.", "values": {"electron_mass_mₑ": "over 50", "electron_masses_by_direction_mₑ": {"at 10° from a": 21, "at 8° from c": "over 50", "normal to the ac plane": "over 50"}, "electron_density_of_states_mass_mₑ": 21, "effective_density_of_conduction_states_at_300_K_per_cm3": 2.5e+21, "distance_to_the_next_conduction_band_of_its_spin_eV": 1.7, "hole_mass_mₑ": 26, "hole_masses_by_direction_mₑ": {"at 17° from b": 15, "at 17° from a": 27, "at 14° from the normal to the ab plane": "over 50"}, "hole_density_of_states_mass_mₑ": 14, "effective_density_of_valence_states_at_300_K_per_cm3": 1.4e+21, "distance_to_the_next_valence_band_of_its_spin_eV": 0.57}, "structure": {"cell": {"a": 4.929, "b": 5.006, "c": 8.053, "alpha": 87.89, "beta": 72.38, "gamma": 61.92}, "sites": [["Ba", "1a", 0, 0, 0], ["Cu", "1g", 0, 0.5, 0.5], ["Se", "2i", 0.4999, 0.2573, 0.7228], ["O", "2i", 0.1428, 0.75, 0.3378], ["O", "2i", 0.2247, 0.544, 0.6548], ["O", "2i", 0.3653, 0.3299, 0.9395], ["O", "2i", 0.4664, 0.0739, 0.3236]], "relaxed_in": "r²SCAN", "starting_structure": "a calculated one from the Alexandria database"}, "ground_state": {"method": "r²SCAN", "program": "dft", "energy_above_hull_meV_per_atom": 39, "magnetic_order": "antiferromagnetic", "kind_of_order_is_decided_in_this_method": false}, "notes_on_the_results": {"notes": ["Electrons: 21.1 mₑ at 10° from a, 100 at 8° from c and 1500 normal to the ac plane, with a harmonic mean of 52. Their density-of-states mass, with all bands and valleys, is 21.4 mₑ. At the edge's own wavevector, the next band of its spin lies 2.55 eV higher. Among the states within 0.1 eV of the edge, that vertical distance falls to about 1.70 eV.", "Holes: 15.3 mₑ at 17° from b, 27.2 at 17° from a and 82 at 14° from the normal to the ab plane, with a harmonic mean of 26.3. Their density-of-states mass, with all bands and valleys, is 14.4 mₑ. At the edge's own wavevector, the next band of its spin lies 0.59 eV lower. Among the states within 0.1 eV of the edge, that vertical distance falls to about 0.57 eV.", "The gap of these bands, 1.31 eV, is well under HSE06's, 4.19, but HSE06 can overstate the gaps of such compounds, so either may be the nearer.", "The magnetic cell is twice as large as the crystal's primitive cell. That folds the bands, so the next band can be the same one, brought from another wavevector.", "The remaining notes are on the crystal's structure and ground state.", "The crystal's relaxation began in space group R-3 with 12 atoms in the primitive cell, and didn't keep that symmetry.", "The magnetic order is undecided, since the lowest states are too close to rank with confidence.", "The gap depends on the order: in r²SCAN and on the same k-points, another state, with a net moment of 1.0 μB per formula unit, has a gap that is 0.13 eV narrower.", "Without a U, the gap in r²SCAN of a compound with moments on an open d shell can be several times too narrow."], "on_the_method": {"known_error": "We have no test on magnets or on bands as narrow as its electrons' and holes', whose masses depend strongly on the functional, and whose real carriers often hop as small polarons."}}, "run_times": {"this_property": ["r²SCAN single point with band energies, 5 runs (24 atoms, 128 k-points, spin-polarised): from 19 s (bands at 1 k-point) to 2.0 min (bands at 320 k-points) on 16 vCPUs (AMD EPYC), summing to 5.6 min.", "BoltzTraP2, band interpolation and Boltzmann transport (24 atoms, 4 bands, 131 irreducible k-points): 4 s on 4 vCPUs (AMD EPYC).", "Together these used 90 vCPU-minutes."]}}